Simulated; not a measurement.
{"formula": "MnS", "space_group": "Fm-3m", "property": "phonon spectrum", "method": {"name": "harmonic phonons by finite displacements in r²SCAN", "program": "The DFT code for the forces and phonopy 4.13 for the interpolation, with our own scripts for the force constants and sums", "known_error": "In our tests of r²SCAN on magnetic insulators, mostly with a U, the highest optical frequency at Γ, without any longitudinal shift, was typically 1% from the measured one and at worst 35% (17 crystals), and the entropy, which lacks the spins' part, up to 22% too low (4)."}, "notes": ["The force constants are from frozen waves at 13 distinct wavevectors, on a superlattice that is at least 14 Å across.", "Its magnetic state has less symmetry than its space group, as has any distortion that comes with it, which can split modes, and where it makes two kinds of one named point, the softer is listed.", "The LO–TO splitting is from Born charges and ε∞ found by perturbation theory with PBEsol+U, on the crystal as relaxed in PBEsol+U, with a U of 3.9 eV on Mn, so the longitudinal modes and the highest frequency are less sure than the rest.", "The optical frequencies at Γ are without the shift of the longitudinal modes.", "The sums over the modes are given whether or not the crystal survives to each temperature, and leave out anharmonicity, thermal expansion and the spins' part.", "An instability between the calculated wavevectors could be missed, as could a weak one to a uniform strain.", "The Debye temperature is that of a Debye spectrum with the same mean frequency, and can lie far from the usual one, which rests on the sound waves.", "The dispersion's lines are in the reciprocal axes of the conventional cell, and run from Γ up to the wave that doubles the primitive cell. A point with * is interpolated, which is least sure for the lowest branches, and can make a real mode imaginary. At ζ = 0 the longitudinal modes have their shift for that direction. The moments make some equivalent directions unlike. Each line is only one of those, and its indices don't say which.", "The remaining notes are on the crystal's structure and ground state.", "A real form can lie above another if it is made at high pressure or temperature. DFT can also misrank two forms, as r²SCAN puts rutile above anatase, and hcp Co above bcc.", "The competing phase MnS in space group F-43m has its ions in tetrahedra, and isn't the usual form, which is rock salt.", "r²SCAN can choose the wrong magnetic order, or give one to a crystal that really has none."], "caution": "The crystal's structure or ground state is in some doubt; see the notes after the results.", "structure": {"cell": {"a": 5.168}, "sites": [["Mn", "4a", 0, 0, 0], ["S", "4b", 0.5, 0.5, 0.5]], "relaxed_in": "r²SCAN", "starting_structure": "a measured one from the Crystallography Open Database"}, "values": {"has_imaginary_modes": false, "highest_frequency_cm-1": 320, "optical_frequencies_at_gamma_cm-1": [161, 161, 206], "highest_longitudinal_frequency_at_gamma_cm-1": 320, "frequencies_at_zone_boundary_cm-1": {"X": [70, 80, 122, 216, 238, 281], "L": [112, 112, 160, 160, 203, 300]}, "dispersion_cm-1": {"(ζ, 0, 0)": {"ζ = 0": [0, 0, 0, 161, 189, 305], "ζ = 1/4*": [49, 51, 93, 169, 197, 290], "ζ = 1/2": [72, 74, 151, 191, 216, 265], "ζ = 3/4*": [77, 77, 139, 210, 232, 272], "ζ = 1": [70, 80, 122, 216, 238, 281]}, "(ζ, ζ, 0)": {"ζ = 0": [0, 0, 0, 161, 175, 313], "ζ = 1/4*": [71, 75, 122, 157, 190, 294], "ζ = 1/2": [98, 115, 167, 173, 234, 278], "ζ = 3/4*": [100, 103, 144, 199, 260, 271], "ζ = 1": [70, 80, 122, 216, 238, 281]}, "(ζ, ζ, ζ)": {"ζ = 0": [0, 0, 0, 161, 200, 298], "ζ = 1/8*": [45, 47, 82, 163, 196, 297], "ζ = 1/4": [83, 85, 150, 168, 188, 298], "ζ = 3/8*": [107, 109, 170, 179, 198, 298], "ζ = 1/2": [116, 119, 170, 175, 216, 297]}}, "density_of_states": {"bin_width_cm-1": 20, "percent_of_modes": [0, 0, 1, 4, 13, 16, 3, 6, 11, 10, 9, 6, 4, 8, 8, 0, 0]}, "mean_frequency_cm-1": 174, "mean_frequency_by_element_cm-1": {"Mn": 130, "S": 219}, "debye_temperature_of_the_mean_frequency_K": 335, "widest_gap_cm-1": 0, "zero_point_energy_meV_per_atom": 32.4, "vibrational_free_energy_meV_per_atom": {"50 K": 32, "100 K": 29, "200 K": 11, "298 K": -17, "600 K": -147, "1000 K": -379}, "vibrational_entropy_J_per_K_mol_atoms": {"50 K": 2.7, "100 K": 10.1, "200 K": 23.2, "298 K": 32.2, "600 K": 49.0, "1000 K": 61.7}, "isochoric_heat_capacity_J_per_K_mol_atoms": {"50 K": 6.4, "100 K": 15.2, "200 K": 21.6, "298 K": 23.3, "600 K": 24.5, "1000 K": 24.8}, "isochoric_specific_heat_at_298_K_J_per_g_K": 0.537, "mean_on_site_force_constant_N_per_m": {"Mn": 62, "S": 96}, "rms_displacement_along_one_axis_at_298_K_Å": {"Mn": 0.106, "S": 0.087}, "rms_displacement_along_one_axis_at_0_K_Å": {"Mn": 0.052, "S": 0.052}}, "measured": ["The measured heat capacity is 24.99 J/(K·mol of atoms), at 298 K (assessed by Robie and Hemingway, U.S. Geological Survey Bulletin 2131, 1995).", "The measured standard entropy is 40.16 J/(K·mol of atoms), at 298 K, from low-temperature heat capacities (assessed by Kang, CALPHAD: Computer Coupling of Phase Diagrams and Thermochemistry, 2010).", "A measured heat capacity is at constant pressure, and so tends to lie above one at constant volume. It also includes any share of the spins and of the conduction electrons.", "A measured entropy includes any share of the spins and of the conduction electrons, and what expansion adds, which a value at a fixed volume leaves out.", "Measured: Debye temperature 419 K (NaCl type, from elastic constants).", "Measured: Debye temperature 420 K (NaCl structure, from elastic constants, from measured elastic constants).", "Measured: Debye temperature 420 K (NaCl type, from elastic constants).", "Measured: heat capacity 11.94 cal/(mol K), or 24.98 J/(K·mol of atoms) (α, 298.15 K, calorimetry).", "Measured: heat capacity 11.94 cal/(mol K) (α, 298.15 K, calorimetry).", "Measured: heat capacity 50 J/(mol K) (298.15 K, evaluated table of thermochemical data).", "Measured: highest zone-centre phonon 185 cm⁻¹ (rock salt, infrared reflectance).", "Measured: standard entropy 78.2 J/(mol K) (α, 298.15 K).", "Measured: standard entropy 80.3 J/(mol K) (298 K).", "Measured: standard entropy 78.2 J/(mol K), or 39.1 J/(K·mol of atoms) (α, 298.15 K)."], "ground_state": {"method": "r²SCAN", "program": "dft", "energy_above_hull_meV_per_atom": 45, "magnetic_order": "antiferromagnetic"}, "notes_on_the_results": {"notes": ["The zone's boundary is listed only where a wave doubles the cell. The softest mode there has 87% of its kinetic energy on Mn and 13% on S. Mn moves furthest.", "The spectrum has no gap wider than 6 cm⁻¹.", "The forces are those of its calculated antiferromagnetic order at 0 K.", "The remaining notes are on the crystal's structure and ground state.", "The crystal lies 45 meV per atom above another structure of this formula, a measured one (COD 9008854) in space group F-43m.", "In its magnetic order, a distortion strains the crystal by up to 0.4%, which is averaged out in the structure that is given.", "Without a U, the gap in r²SCAN of a compound with moments on an open d shell can be several times too narrow."]}, "run_times": {"this_property": ["r²SCAN single point, 6 runs (4 atoms, 512 k-points, spin-polarised): 10 to 34 s each on 4 vCPUs (AMD EPYC), summing to 2.2 min.", "r²SCAN single point, 24 runs (spin-polarised): from 8 s (8 atoms, 256 k-points) to 33 s (16 atoms, 128 k-points) on 16 vCPUs (AMD EPYC), summing to 7.5 min.", "PBEsol+U single point, 2 runs (4 atoms, spin-polarised): 5 s (196 k-points) and 7 s (500 k-points) on 4 vCPUs (AMD EPYC).", "PBEsol+U relaxation (4 atoms, 196 k-points, spin-polarised, 5 steps): 8 s on 4 vCPUs (AMD EPYC).", "PBEsol+U single point with band energies, 2 runs (4 atoms, 500 k-points, spin-polarised): 5 s (bands at 8 k-points) and 10 s (bands at 99 k-points) on 4 vCPUs (AMD EPYC).", "PBEsol+U DFPT permittivity and Born charges with their ground state (4 atoms, 242 k-points, 1,936-point k-mesh for the field's response in a reduced basis, 3,872-point k-mesh for the sum of the electric susceptibility, spin-polarised): 2.5 min on 16 vCPUs (AMD EPYC).", "phonopy, phonon spectrum and thermal properties from given force constants (2 atoms): 2 s on 4 vCPUs (AMD EPYC).", "phonopy, phonon density of states from given force constants (2 atoms): 1 s on 4 vCPUs (AMD EPYC).", "phonopy, phonon dispersion from given force constants (2 atoms): 2 s on 4 vCPUs (AMD EPYC).", "Together these used 2.9 vCPU-hours."]}}